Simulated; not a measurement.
{"formula": "MgAl2Te4", "space_group": "I-42m", "property": "phonon spectrum", "method": {"name": "harmonic phonons by finite displacements in r²SCAN+rVV10", "program": "The DFT code for the forces and phonopy 4.13 for the interpolation, with our own scripts for the force constants and sums", "known_error": "In our tests of r²SCAN on insulators without moments, the highest optical frequency at Γ, without any longitudinal shift, was typically 1.3% from the measured one (91 crystals) and the entropy at 298 K 1.2% (62), with nine in ten within about 6 and 4%, but one soft polar mode was 30% too low."}, "notes": ["The force constants are from frozen waves at 4 distinct wavevectors, on a superlattice that is at least 11 Å across.", "The LO–TO splitting is from Born charges and ε∞ found by perturbation theory with r²SCAN.", "The optical frequencies at Γ are without the shift of the longitudinal modes.", "The sums over the modes are given whether or not the crystal survives to each temperature, and leave out anharmonicity and thermal expansion.", "An instability between the calculated wavevectors could be missed, as could a weak one to a uniform strain.", "The Debye temperature is that of a Debye spectrum with the same mean frequency, and can lie far from the usual one, which rests on the sound waves.", "The dispersion's lines are in the reciprocal axes of the conventional cell, and run from Γ up to the wave that doubles the primitive cell. A point with * is interpolated, which is least sure for the lowest branches, and can make a real mode imaginary. At ζ = 0 the longitudinal modes have their shift for that direction.", "Wavevectors q are in the reciprocal axes of the conventional cell.", "The values leave out spin–orbit coupling.", "The remaining notes are on the crystal's structure and ground state.", "The gap in r²SCAN+rVV10 is typically 20 to 30% too narrow, by our tests.", "With spin–orbit coupling a gap in r²SCAN+rVV10 is usually too narrow, so it needn't be nearer the real one than the gap without."], "caution": "The crystal's structure or ground state is in some doubt; see the notes after the results.", "structure": {"cell": {"a": 5.959, "c": 12.593}, "sites": [["Mg", "2a", 0, 0, 0], ["Al", "4d", 0, 0.5, 0.25], ["Te", "8i", 0.2279, 0.2279, 0.3759]], "relaxed_in": "r²SCAN+rVV10", "starting_structure": "a calculated one from the Alexandria database"}, "values": {"has_imaginary_modes": false, "highest_frequency_cm-1": 372, "optical_frequencies_at_gamma_cm-1": [64, 64, 83, 86, 86, 94, 102, 136, 140, 243, 256, 256, 271, 271, 279, 305, 305, 361], "highest_longitudinal_frequency_at_gamma_cm-1": 372, "frequencies_at_zone_boundary_cm-1": {"q = (1/2, 1/2, 0)": [38, 41, 45, 49, 54, 62, 68, 85, 99, 130, 131, 138, 242, 260, 264, 271, 274, 309, 322, 326, 328], "q = (0, 0, 1)": [39, 39, 59, 59, 60, 70, 76, 76, 78, 120, 125, 141, 254, 254, 266, 266, 266, 278, 324, 324, 370], "q = (1/2, 0, 1/2)": [44, 50, 62, 68, 74, 77, 85, 90, 93, 107, 122, 129, 240, 256, 260, 279, 280, 302, 309, 318, 320]}, "dispersion_cm-1": {"(ζ, 0, 0)": {"ζ = 0": [0, 0, 0, 64, 64, 83, 86, 86, 94, 102, 136, 140, 243, 256, 256, 271, 279, 304, 305, 315, 361], "ζ = 1/4*": [27, 36, 46, 67, 74, 74, 79, 88, 93, 103, 131, 136, 240, 256, 258, 272, 280, 305, 307, 313, 344], "ζ = 1/2*": [45, 50, 57, 68, 76, 81, 86, 88, 90, 108, 123, 128, 240, 255, 260, 278, 282, 302, 313, 315, 319], "ζ = 3/4*": [42, 50, 59, 63, 68, 73, 77, 82, 87, 119, 119, 135, 249, 255, 257, 273, 279, 287, 316, 320, 350], "ζ = 1": [39, 39, 59, 59, 60, 70, 76, 76, 78, 120, 125, 141, 254, 254, 266, 266, 266, 278, 324, 324, 370]}, "(ζ, ζ, 0)": {"ζ = 0": [0, 0, 0, 64, 64, 83, 86, 86, 94, 102, 136, 140, 243, 256, 256, 271, 279, 304, 305, 315, 361], "ζ = 1/8*": [16, 22, 38, 64, 74, 74, 81, 89, 92, 104, 134, 138, 242, 256, 256, 272, 279, 304, 306, 314, 352], "ζ = 1/4*": [28, 43, 60, 63, 65, 73, 79, 81, 92, 111, 133, 135, 240, 258, 258, 272, 282, 306, 310, 314, 337], "ζ = 3/8*": [36, 49, 56, 56, 60, 61, 65, 84, 98, 122, 133, 137, 241, 259, 261, 272, 278, 309, 319, 319, 327], "ζ = 1/2": [38, 41, 45, 49, 54, 62, 68, 85, 99, 130, 131, 138, 242, 260, 264, 271, 274, 309, 322, 326, 328]}, "(0, 0, ζ)": {"ζ = 0": [0, 0, 0, 64, 64, 83, 86, 86, 96, 102, 136, 140, 256, 256, 267, 271, 271, 279, 305, 305, 372], "ζ = 1/4*": [14, 14, 21, 64, 64, 81, 84, 84, 91, 106, 137, 139, 255, 255, 267, 270, 270, 279, 308, 308, 371], "ζ = 1/2*": [26, 26, 39, 62, 62, 76, 81, 81, 85, 112, 135, 139, 254, 254, 266, 269, 269, 279, 315, 315, 371], "ζ = 3/4*": [35, 35, 54, 60, 60, 71, 77, 77, 80, 117, 129, 140, 254, 254, 266, 267, 267, 278, 322, 322, 370], "ζ = 1": [39, 39, 59, 59, 60, 70, 76, 76, 78, 120, 125, 141, 254, 254, 266, 266, 266, 278, 324, 324, 370]}}, "density_of_states": {"bin_width_cm-1": 20, "percent_of_modes": [0, 4, 12, 16, 11, 4, 10, 0, 0, 0, 0, 0, 12, 9, 4, 12, 4, 1, 0]}, "mean_frequency_cm-1": 169, "mean_frequency_by_element_cm-1": {"Mg": 234, "Al": 275, "Te": 100}, "debye_temperature_of_the_mean_frequency_K": 324, "widest_gap_cm-1": 98, "branch_groups": [{"branches": 12, "range_cm-1": [0, 141], "kinetic_energy_percent": {"Te": 91}}, {"branches": 9, "range_cm-1": [239, 372], "kinetic_energy_percent": {"Al": 59, "Mg": 29, "Te": 12}}], "zero_point_energy_meV_per_atom": 31.4, "vibrational_free_energy_meV_per_atom": {"50 K": 30, "100 K": 25, "200 K": 2, "298 K": -32, "600 K": -176, "1000 K": -428}, "vibrational_entropy_J_per_K_mol_atoms": {"50 K": 6.4, "100 K": 15.1, "200 K": 28.1, "298 K": 37.0, "600 K": 53.8, "1000 K": 66.4}, "isochoric_heat_capacity_J_per_K_mol_atoms": {"50 K": 9.5, "100 K": 15.7, "200 K": 21.4, "298 K": 23.2, "600 K": 24.5, "1000 K": 24.8}, "isochoric_specific_heat_at_298_K_J_per_g_K": 0.276, "mean_on_site_force_constant_N_per_m": {"Mg": 85, "Al": 130, "Te": 106}, "rms_displacement_along_one_axis_at_298_K_Å": {"Mg": 0.131, "Al": 0.117, "Te": 0.116}, "rms_displacement_along_one_axis_at_0_K_Å": {"Mg": 0.062, "Al": 0.055, "Te": 0.042}, "rms_displacement_by_axis_at_298_K_Å": {"Mg": {"c": 0.125, "perpendicular to c": 0.134}, "Al": {"c": 0.123, "perpendicular to c": 0.114}, "Te": {"c": 0.117, "perpendicular to c": 0.116}}}, "ground_state": {"method": "r²SCAN+rVV10", "program": "dft", "energy_above_hull_meV_per_atom": 17, "magnetic_order": "none"}, "notes_on_the_results": {"notes": ["The zone's boundary is listed only where a wave doubles the cell. The softest mode there has 85% of its kinetic energy on Te. Mg moves furthest.", "The remaining notes are on the crystal's structure and ground state.", "The crystal lies 17 meV per atom above another structure of this formula, one built by analogy with a form of ZnAl₂Te₄, in space group I-4."]}, "run_times": {"this_property": ["r²SCAN+rVV10 single point, 9 runs (7 atoms, 128 k-points): 18 to 43 s each on 4 vCPUs (Intel Xeon), summing to 5.5 min.", "r²SCAN+rVV10 single point, 21 runs (14 atoms, 64 k-points): 11 to 40 s each on 16 vCPUs (Intel Xeon), summing to 6.7 min.", "r²SCAN DFPT permittivity and Born charges with their ground state (7 atoms, 75 k-points, further k-points of its own for the field's response): 67 s on 4 vCPUs (Intel Xeon).", "phonopy, phonon spectrum and thermal properties from given force constants (7 atoms): 2 s on 4 vCPUs (Intel Xeon).", "phonopy, phonon density of states from given force constants (7 atoms): 1 s on 4 vCPUs (Intel Xeon).", "phonopy, phonon dispersion from given force constants (7 atoms): 1 s on 4 vCPUs (Intel Xeon).", "Together these used 2.2 vCPU-hours."]}}